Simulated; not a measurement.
{"formula": "Cr5B3", "space_group": "I4/mcm", "property": "relaxed structure and ground state", "method": {"name": "SCAN", "program": "VASP 6.6.1", "in_general": "The crystal is relaxed with density functional theory in VASP, a plane-wave PAW code, using SCAN, a meta-GGA functional, with spin. DFT starts from a learned potential's guess (PET-MAD or PET-OMat) where that lies near the starting structure, and from the starting structure too where the guess goes far. A few collinear magnetic orders are tried wherever a moment survives, and the relaxation keeps the starting symmetry unless such an order lowers it. All this is at 0 K, for perfectly ordered crystals, without zero-point energy, spin–orbit coupling, a Hubbard U or long-range dispersion forces. VASP gives the energies, forces and stresses, and our own optimiser moves the atoms and the cell, with the stress corrected for the finite cutoff."}, "structure": {"cell": {"a": 5.396, "c": 9.855}, "sites": [["Cr", "4c", 0, 0, 0], ["Cr", "16l", 0.1717, 0.6717, 0.1461], ["B", "4a", 0, 0, 0.25], ["B", "8h", 0.3822, 0.8822, 0]], "relaxed_in": "SCAN", "starting_structure": "a calculated one from the Materials Project", "before_relaxation": {"space_group": "I4/mcm", "cell": {"a": 5.41, "c": 9.864}, "sites": [["Cr", "4c", 0, 0, 0], ["Cr", "16l", 0.1711, 0.6711, 0.146], ["B", "4a", 0, 0, 0.25], ["B", "8h", 0.3819, 0.8819, 0]]}}, "values": {"volume_Å3_per_atom": 8.97, "density_g_per_cm3": 6.77, "formation_energy_eV_per_atom": -0.249, "band_gap_eV": 0.0, "magnetic_order": "antiferromagnetic", "net_spin_moment_μB_per_formula_unit": 0.0, "largest_atomic_spin_moment_μB": 0.25}, "notes_on_the_results": {"notes": ["Relaxed Cr₅B₃: space group I4/mcm, 16 atoms in the primitive cell, 8.97 Å³ per atom, 6.77 g/cm³", "Neighbours: Cr1 has 6 B (4 at 2.16 and 2 at 2.46 Å) and 8 Cr at 2.46 Å [CrB₆ octahedron, uneven bonds]. Cr2 has 5 B (2 at 2.14, 1 at 2.16 and 2 at 2.25 Å) and 11 Cr at 2.37 to 2.88 Å. B1 has 10 Cr (8 at 2.25 and 2 at 2.46 Å). B2 has 1 B at 1.80 Å and 8 Cr (4 at 2.14 and 4 at 2.16 Å).", "Formation energy: −0.249 eV per atom, from antiferromagnetic bcc Cr (space group Im-3m) and α-rhombohedral B (space group R-3m).", "Magnetism: undecided, since the lowest states are too close to rank with confidence. The results here are for one of them, which is antiferromagnetic, with no net moment. Spins are opposed in all of the Cr2–Cr2 pairs at 2.37 Å and in all at 2.62 Å. The moments within atomic spheres, whose radii are about 0.4 of each atom's shortest bond and so grow with it, are Cr2 ±0.25 μB. DFT often gives a metal weak moments that the real one lacks, so these may not be real.", "This is the lowest state found from 17 collinear starts. On the structure relaxed from parallel spins, rougher runs with fewer k-points give the states these energies in meV per magnetic atom, by the share of Cr2–Cr2 pairs that are opposed: this order (all at 2.37 Å and all at 2.62 Å), −0.3; no moments, 0. With the full k-points, and relaxed only where that promised a gain, this state lies 0.5 meV per magnetic atom below the state without moments. Relaxing this order promised next to no gain, so its structure is the one to which the parallel start relaxed. The atoms that count as magnetic here are 4/5 of the Cr.", "Band gap (SCAN): none, so it is a metal. The density of states at the Fermi level, averaged over about 0.1 eV, is 0.67 per eV per atom."]}, "run_times": {"this_calculation": ["The learned potential PET-OMat, first guess at the structure, which DFT may not use (16 atoms): 9 s on 4 vCPUs (AMD EPYC).", "VASP, SCAN single point, 6 runs (16 atoms, light settings): from 8.9 min (32 k-points, spin-polarised) to 30 min (200 k-points, spin-polarised) on 4 vCPUs (AMD EPYC), summing to 2.0 h.", "VASP, SCAN single point, 15 runs: from 9.0 min (16 atoms, 200 k-points, spin-polarised, light settings) to 2.7 h (32 atoms, 100 k-points, spin-polarised, light settings) on 16 vCPUs, summing to 8.0 h.", "The learned potential PET-OMat, finite-difference Hessian to precondition DFT's relaxation, 5 runs (16 atoms): 7 to 12 s each on 4 vCPUs, summing to 44 s.", "VASP, SCAN relaxation, 4 runs (16 atoms): from 13 min (147 k-points, 3 steps) to 67 min (147 k-points, spin-polarised, 8 steps) on 16 vCPUs (AMD EPYC), summing to 2.4 h.", "VASP, SCAN relaxation (16 atoms, 392 k-points, spin-polarised, 6 steps): 2.3 h on 32 vCPUs (AMD EPYC).", "VASP, SCAN single point with band energies (16 atoms, 392 k-points, bands at 152 k-points, spin-polarised): 44 min on 16 vCPUs (Intel Xeon).", "Together these used 259 vCPU-hours."]}}